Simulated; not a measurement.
{"series": "A dangling bond takes a halogen from a molecule (the etchant: PF₅; the atom's end groups: none; the atom's bonds to the solid: 3)", "what_changes": "the surface and its site", "about": "These values are gathered from the members' own records, and the series may have further members that aren't given here. A pair of members is compared in the methods that have both. The methods disagree on it if two put it in opposite orders, each by more than any stated margin, and it's otherwise too close to tell if one is within that margin. Signs are counted likewise. A percentage is null where the mean size is within the margin. Agreement between methods doesn't show that they're right.", "quantities": [{"quantity": "the barrier from the lowest earlier minimum on the surface to the saddle, in eV", "methods_and_checks": ["Plane-wave PAW DFT on slabs in the DFT code, with no zero-point terms. A learned potential proposed the structures, r²SCAN+rVV10 converged them, and any other method is a single point on those. For five abstractions of H from silanes and germane by H or Br atoms in the gas, whose measured activation energies are 0.03 to 0.22 eV, r²SCAN+rVV10 and HSE06-D3(BJ) gave no barrier, and CCSD(T) on r²SCAN+rVV10's paths was 67% too low, so all missed our mark. RPBE has no dispersion term, so can put a state that dispersion binds, as it does a large adsorbed molecule, far too high. The methods' agreement is therefore also counted without it. A value “on a cluster” is a hybrid's on the slab, corrected to the named method on a cluster that is cut from it, and so isn't independent of that hybrid's."], "members": [{"member": "Si(100)-(2×1), with one F on each dimer atom; site 1; (*Si)₂(*SiF)Si", "note": "Its own record lists a doubt. One of its states has partly filled levels, and so no true spin state.", "r²SCAN+rVV10": 0.66, "HSE06-D3(BJ)": 0.78, "rev-vdW-DF2": 0.57, "RPBE": 0.83}, {"member": "Si(111), with one F on each top Si atom; site 1; (*Si)₃Si", "note": "Its own record lists a doubt.", "r²SCAN+rVV10": 0.82, "CCSD(T) on a cluster": 1.28, "HSE06-D3(BJ)": 1.06, "rev-vdW-DF2": 0.74, "RPBE": 1.1, "ωB97M-V on a cluster": 1.07}], "agreement": {"margin": 0.03, "all methods but RPBE and CCSD(T) on a cluster and ωB97M-V on a cluster": {"on_each_member's_sign": {"agree": 2, "disagree": 0}, "on_each_pair's_order": {"agree": 1, "disagree": 0}}, "all methods": {"on_each_member's_sign": {"agree": 2, "disagree": 0}, "on_each_pair's_order": {"agree": 1, "disagree": 0}}, "HSE06-D3(BJ) against r²SCAN+rVV10": {"on_each_member's_sign": {"agree": 2, "disagree": 0}, "on_each_pair's_order": {"agree": 1, "disagree": 0}, "mean_difference": 0.18, "mean_absolute_difference_as_percent_of_the_mean_size": 24.3, "mean_absolute_difference_in_changes_between_members_as_percent_of_their_mean_size": 75.0}, "rev-vdW-DF2 against r²SCAN+rVV10": {"on_each_member's_sign": {"agree": 2, "disagree": 0}, "on_each_pair's_order": {"agree": 1, "disagree": 0}, "mean_difference": -0.085, "mean_absolute_difference_as_percent_of_the_mean_size": 11.5, "mean_absolute_difference_in_changes_between_members_as_percent_of_their_mean_size": 6.3}, "RPBE against r²SCAN+rVV10": {"on_each_member's_sign": {"agree": 2, "disagree": 0}, "on_each_pair's_order": {"agree": 1, "disagree": 0}, "mean_difference": 0.225, "mean_absolute_difference_as_percent_of_the_mean_size": 30.4, "mean_absolute_difference_in_changes_between_members_as_percent_of_their_mean_size": 68.8}}}, {"quantity": "the largest rise on the whole way from the reactants to the products, any desorption included, in eV", "methods_and_checks": ["Plane-wave PAW DFT on slabs in the DFT code, with no zero-point terms. A learned potential proposed the structures, r²SCAN+rVV10 converged them, and any other method is a single point on those. For five abstractions of H from silanes and germane by H or Br atoms in the gas, whose measured activation energies are 0.03 to 0.22 eV, r²SCAN+rVV10 and HSE06-D3(BJ) gave no barrier, and CCSD(T) on r²SCAN+rVV10's paths was 67% too low, so all missed our mark. RPBE has no dispersion term, so can put a state that dispersion binds, as it does a large adsorbed molecule, far too high. The methods' agreement is therefore also counted without it. A value “on a cluster” is a hybrid's on the slab, corrected to the named method on a cluster that is cut from it, and so isn't independent of that hybrid's."], "members": [{"member": "Si(100)-(2×1), with one F on each dimer atom; site 1; (*Si)₂(*SiF)Si", "note": "Its own record lists a doubt. One of its states has partly filled levels, and so no true spin state.", "r²SCAN+rVV10": 0.66, "HSE06-D3(BJ)": 0.78, "rev-vdW-DF2": 0.59, "RPBE": 1.11}, {"member": "Si(111), with one F on each top Si atom; site 1; (*Si)₃Si", "note": "Its own record lists a doubt.", "r²SCAN+rVV10": 0.82, "CCSD(T) on a cluster": 1.28, "HSE06-D3(BJ)": 1.06, "rev-vdW-DF2": 0.74, "RPBE": 1.32, "ωB97M-V on a cluster": 1.07}], "agreement": {"margin": 0.03, "all methods but RPBE and CCSD(T) on a cluster and ωB97M-V on a cluster": {"on_each_member's_sign": {"agree": 2, "disagree": 0}, "on_each_pair's_order": {"agree": 1, "disagree": 0}}, "all methods": {"on_each_member's_sign": {"agree": 2, "disagree": 0}, "on_each_pair's_order": {"agree": 1, "disagree": 0}}, "HSE06-D3(BJ) against r²SCAN+rVV10": {"on_each_member's_sign": {"agree": 2, "disagree": 0}, "on_each_pair's_order": {"agree": 1, "disagree": 0}, "mean_difference": 0.18, "mean_absolute_difference_as_percent_of_the_mean_size": 24.3, "mean_absolute_difference_in_changes_between_members_as_percent_of_their_mean_size": 75.0}, "rev-vdW-DF2 against r²SCAN+rVV10": {"on_each_member's_sign": {"agree": 2, "disagree": 0}, "on_each_pair's_order": {"agree": 1, "disagree": 0}, "mean_difference": -0.075, "mean_absolute_difference_as_percent_of_the_mean_size": 10.1, "mean_absolute_difference_in_changes_between_members_as_percent_of_their_mean_size": 6.2}, "RPBE against r²SCAN+rVV10": {"on_each_member's_sign": {"agree": 2, "disagree": 0}, "on_each_pair's_order": {"agree": 1, "disagree": 0}, "mean_difference": 0.475, "mean_absolute_difference_as_percent_of_the_mean_size": 64.2, "mean_absolute_difference_in_changes_between_members_as_percent_of_their_mean_size": 31.3}}}, {"quantity": "the saddle's energy from the gas, in eV", "methods_and_checks": ["Plane-wave PAW DFT on slabs in the DFT code, with no zero-point terms. A learned potential proposed the structures, r²SCAN+rVV10 converged them, and any other method is a single point on those. For five abstractions of H from silanes and germane by H or Br atoms in the gas, whose measured activation energies are 0.03 to 0.22 eV, r²SCAN+rVV10 and HSE06-D3(BJ) gave no barrier, and CCSD(T) on r²SCAN+rVV10's paths was 67% too low, so all missed our mark. RPBE has no dispersion term, so can put a state that dispersion binds, as it does a large adsorbed molecule, far too high. The methods' agreement is therefore also counted without it. A value “on a cluster” is a hybrid's on the slab, corrected to the named method on a cluster that is cut from it, and so isn't independent of that hybrid's."], "members": [{"member": "Si(100)-(2×1), with one F on each dimer atom; site 1; (*Si)₂(*SiF)Si", "note": "Its own record lists a doubt. One of its states has partly filled levels, and so no true spin state.", "r²SCAN+rVV10": 0.32, "HSE06-D3(BJ)": 0.48, "rev-vdW-DF2": 0.32, "RPBE": 1.09}, {"member": "Si(111), with one F on each top Si atom; site 1; (*Si)₃Si", "note": "Its own record lists a doubt.", "r²SCAN+rVV10": 0.55, "CCSD(T) on a cluster": 1.08, "HSE06-D3(BJ)": 0.82, "rev-vdW-DF2": 0.55, "RPBE": 1.32, "ωB97M-V on a cluster": 0.85}], "agreement": {"margin": 0.03, "all methods but RPBE and CCSD(T) on a cluster and ωB97M-V on a cluster": {"on_each_member's_sign": {"agree": 2, "disagree": 0}, "on_each_pair's_order": {"agree": 1, "disagree": 0}}, "all methods": {"on_each_member's_sign": {"agree": 2, "disagree": 0}, "on_each_pair's_order": {"agree": 1, "disagree": 0}}, "HSE06-D3(BJ) against r²SCAN+rVV10": {"on_each_member's_sign": {"agree": 2, "disagree": 0}, "on_each_pair's_order": {"agree": 1, "disagree": 0}, "mean_difference": 0.215, "mean_absolute_difference_as_percent_of_the_mean_size": 49.4, "mean_absolute_difference_in_changes_between_members_as_percent_of_their_mean_size": 47.8}, "rev-vdW-DF2 against r²SCAN+rVV10": {"on_each_member's_sign": {"agree": 2, "disagree": 0}, "on_each_pair's_order": {"agree": 1, "disagree": 0}, "mean_difference": 0.0, "mean_absolute_difference_as_percent_of_the_mean_size": 0.0, "mean_absolute_difference_in_changes_between_members_as_percent_of_their_mean_size": 0.0}, "RPBE against r²SCAN+rVV10": {"on_each_member's_sign": {"agree": 2, "disagree": 0}, "on_each_pair's_order": {"agree": 1, "disagree": 0}, "mean_difference": 0.77, "mean_absolute_difference_as_percent_of_the_mean_size": 177.0, "mean_absolute_difference_in_changes_between_members_as_percent_of_their_mean_size": 0.0}}}, {"quantity": "the adsorption energy, in eV", "methods_and_checks": ["Plane-wave PAW DFT on slabs in the DFT code, with no zero-point terms. A learned potential proposed the structures, r²SCAN+rVV10 converged them, and any other method is a single point on those. For five abstractions of H from silanes and germane by H or Br atoms in the gas, whose measured activation energies are 0.03 to 0.22 eV, r²SCAN+rVV10 and HSE06-D3(BJ) gave no barrier, and CCSD(T) on r²SCAN+rVV10's paths was 67% too low, so all missed our mark. RPBE has no dispersion term, so can put a state that dispersion binds, as it does a large adsorbed molecule, far too high. The methods' agreement is therefore also counted without it. A value “on a cluster” is a hybrid's on the slab, corrected to the named method on a cluster that is cut from it, and so isn't independent of that hybrid's."], "members": [{"member": "Si(100)-(2×1), with one F on each dimer atom; site 1; (*Si)₂(*SiF)Si", "note": "Its own record lists a doubt. One of its states has partly filled levels, and so no true spin state.", "r²SCAN+rVV10": -0.34, "CCSD(T) on a cluster": -0.26, "HSE06-D3(BJ)": -0.3, "rev-vdW-DF2": -0.25, "RPBE": 0.25, "ωB97M-V on a cluster": -0.28}, {"member": "Si(111), with one F on each top Si atom; site 1; (*Si)₃Si", "note": "Its own record lists a doubt.", "r²SCAN+rVV10": -0.27, "CCSD(T) on a cluster": -0.21, "HSE06-D3(BJ)": -0.24, "rev-vdW-DF2": -0.19, "RPBE": 0.22, "ωB97M-V on a cluster": -0.22}], "agreement": {"margin": 0.03, "all methods but CCSD(T) on a cluster and RPBE and ωB97M-V on a cluster": {"on_each_member's_sign": {"agree": 2, "disagree": 0}, "on_each_pair's_order": {"agree": 1, "disagree": 0}}, "all methods": {"on_each_member's_sign": {"agree": 0, "disagree": 2}, "on_each_pair's_order": {"agree": 0, "disagree": 0, "too_close_to_tell": 1}}, "HSE06-D3(BJ) against r²SCAN+rVV10": {"on_each_member's_sign": {"agree": 2, "disagree": 0}, "on_each_pair's_order": {"agree": 1, "disagree": 0}, "mean_difference": 0.035, "mean_absolute_difference_as_percent_of_the_mean_size": 11.5, "mean_absolute_difference_in_changes_between_members_as_percent_of_their_mean_size": 14.3}, "rev-vdW-DF2 against r²SCAN+rVV10": {"on_each_member's_sign": {"agree": 2, "disagree": 0}, "on_each_pair's_order": {"agree": 1, "disagree": 0}, "mean_difference": 0.085, "mean_absolute_difference_as_percent_of_the_mean_size": 27.9, "mean_absolute_difference_in_changes_between_members_as_percent_of_their_mean_size": 14.3}, "CCSD(T) on a cluster against r²SCAN+rVV10": {"on_each_member's_sign": {"agree": 2, "disagree": 0}, "on_each_pair's_order": {"agree": 1, "disagree": 0}, "mean_difference": 0.07, "mean_absolute_difference_as_percent_of_the_mean_size": 23.0, "mean_absolute_difference_in_changes_between_members_as_percent_of_their_mean_size": 28.6}, "RPBE against r²SCAN+rVV10": {"on_each_member's_sign": {"agree": 0, "disagree": 2}, "on_each_pair's_order": {"agree": 0, "disagree": 0, "too_close_to_tell": 1}, "mean_difference": 0.54, "mean_absolute_difference_as_percent_of_the_mean_size": 177.0, "mean_absolute_difference_in_changes_between_members_as_percent_of_their_mean_size": 142.9}, "ωB97M-V on a cluster against r²SCAN+rVV10": {"on_each_member's_sign": {"agree": 2, "disagree": 0}, "on_each_pair's_order": {"agree": 1, "disagree": 0}, "mean_difference": 0.055, "mean_absolute_difference_as_percent_of_the_mean_size": 18.0, "mean_absolute_difference_in_changes_between_members_as_percent_of_their_mean_size": 14.3}}}, {"quantity": "the reaction energy, in eV", "methods_and_checks": ["Plane-wave PAW DFT on slabs in the DFT code, with no zero-point terms. A learned potential proposed the structures, r²SCAN+rVV10 converged them, and any other method is a single point on those. For five abstractions of H from silanes and germane by H or Br atoms in the gas, whose measured activation energies are 0.03 to 0.22 eV, r²SCAN+rVV10 and HSE06-D3(BJ) gave no barrier, and CCSD(T) on r²SCAN+rVV10's paths was 67% too low, so all missed our mark. RPBE has no dispersion term, so can put a state that dispersion binds, as it does a large adsorbed molecule, far too high. The methods' agreement is therefore also counted without it. A value “on a cluster” is a hybrid's on the slab, corrected to the named method on a cluster that is cut from it, and so isn't independent of that hybrid's."], "members": [{"member": "Si(100)-(2×1), with one F on each dimer atom; site 1; (*Si)₂(*SiF)Si", "note": "Its own record lists a doubt. One of its states has partly filled levels, and so no true spin state.", "r²SCAN+rVV10": -0.12, "CCSD(T) on a cluster": 0.05, "HSE06-D3(BJ)": -0.05, "rev-vdW-DF2": -0.27, "RPBE": -0.35, "ωB97M-V on a cluster": -0.09}, {"member": "Si(111), with one F on each top Si atom; site 1; (*Si)₃Si", "note": "Its own record lists a doubt.", "r²SCAN+rVV10": -0.14, "CCSD(T) on a cluster": 0.06, "HSE06-D3(BJ)": -0.05, "rev-vdW-DF2": -0.29, "RPBE": -0.35, "ωB97M-V on a cluster": -0.09}], "agreement": {"margin": 0.03, "all methods but CCSD(T) on a cluster and RPBE and ωB97M-V on a cluster": {"on_each_member's_sign": {"agree": 2, "disagree": 0}, "on_each_pair's_order": {"agree": 0, "disagree": 0, "too_close_to_tell": 1}}, "all methods": {"on_each_member's_sign": {"agree": 0, "disagree": 2}, "on_each_pair's_order": {"agree": 0, "disagree": 0, "too_close_to_tell": 1}}, "HSE06-D3(BJ) against r²SCAN+rVV10": {"on_each_member's_sign": {"agree": 2, "disagree": 0}, "on_each_pair's_order": {"agree": 0, "disagree": 0, "too_close_to_tell": 1}, "mean_difference": 0.08, "mean_absolute_difference_as_percent_of_the_mean_size": 61.5, "mean_absolute_difference_in_changes_between_members_as_percent_of_their_mean_size": null}, "rev-vdW-DF2 against r²SCAN+rVV10": {"on_each_member's_sign": {"agree": 2, "disagree": 0}, "on_each_pair's_order": {"agree": 0, "disagree": 0, "too_close_to_tell": 1}, "mean_difference": -0.15, "mean_absolute_difference_as_percent_of_the_mean_size": 115.4, "mean_absolute_difference_in_changes_between_members_as_percent_of_their_mean_size": null}, "CCSD(T) on a cluster against r²SCAN+rVV10": {"on_each_member's_sign": {"agree": 0, "disagree": 2}, "on_each_pair's_order": {"agree": 0, "disagree": 0, "too_close_to_tell": 1}, "mean_difference": 0.185, "mean_absolute_difference_as_percent_of_the_mean_size": 142.3, "mean_absolute_difference_in_changes_between_members_as_percent_of_their_mean_size": null}, "RPBE against r²SCAN+rVV10": {"on_each_member's_sign": {"agree": 2, "disagree": 0}, "on_each_pair's_order": {"agree": 0, "disagree": 0, "too_close_to_tell": 1}, "mean_difference": -0.22, "mean_absolute_difference_as_percent_of_the_mean_size": 169.2, "mean_absolute_difference_in_changes_between_members_as_percent_of_their_mean_size": null}, "ωB97M-V on a cluster against r²SCAN+rVV10": {"on_each_member's_sign": {"agree": 2, "disagree": 0}, "on_each_pair's_order": {"agree": 0, "disagree": 0, "too_close_to_tell": 1}, "mean_difference": 0.04, "mean_absolute_difference_as_percent_of_the_mean_size": 30.8, "mean_absolute_difference_in_changes_between_members_as_percent_of_their_mean_size": null}}}]}